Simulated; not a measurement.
{"formula": "Ba5AuZn4", "space_group": "P4/mmm", "property": "optical response and colour of a metal", "method": {"name": "r²SCAN", "program": "dft", "known_error": "In our tests on 21 metals, its reflectance near 633 nm missed the measured one by 4 percentage points in the median, but by 19 to 28 in copper, TiN and AuAl₂, and in an earlier test by 38 in VN."}, "notes": ["The spectrum is that of independent particles, without local fields or spin–orbit coupling. The free electrons' damping isn't calculated, but taken as 0.1 eV. The transitions between bands are smeared by 0.1 eV, and their lifetimes, which would smooth peaks and dips, are left out.", "A reflectance is a flat surface's at normal incidence, and the colour is that of its mirror reflection in daylight. They and ε are means over polarisations. The film is free-standing and has that mean ε, and the sunlight is AM1.5G. The sphere is far smaller than the wavelength, and a value for a range is a mean over photon energy. The dip is the lowest clear local minimum from 390 to 750 nm, and its place is only rough.", "The lowest plasmon is taken as the first energy at which ε₁ rises through zero with an ε₂ under 2, or under 5 if that zero is sharp. The strongest peak of energy loss can lie far higher. Over 8 eV ε₁ often grazes zero, so the plasmon can be many eV wide, and another zero could have counted. Its energy hasn't been tested against measurement."], "values": {"unscreened_plasma_energy_of_free_electrons_eV": 4.27, "least_unscreened_plasma_energy_over_polarisations_eV": 3.97, "polarisation_of_plasmon_and_onset": "across c", "lowest_plasmon_eV": 8.56, "interband_onset_eV": null, "reflectance_percent": {"450 nm": 63, "550 nm": 56, "633 nm": 48, "650 nm": 48}, "permittivity_at_633_nm": {"ε1": -2.3, "ε2": 10}, "dip_in_reflectance": {"wavelength_nm": 630, "reflectance_percent": 48}, "interband_ε2": {"0.5 eV": 40, "0.75 eV": 23, "1 eV": 21, "1.25 eV": 16, "1.5 eV": 11, "2 eV": 11, "3 eV": 3.2, "5 eV": 3.2}, "plasmonic_quality_−ε1/ε2_at_633_nm": 0.23, "colour_CIELAB": {"L*": 79, "a*": -5, "b*": -5, "C*": 7}, "sunlight_absorbed_by_an_opaque_piece_percent": 37, "daylight_through_a_10_nm_film_percent": 37, "width_of_hyperbolic_range_eV": 0.0, "absorption_of_a_small_sphere_in_water_um2_per_um3": {"400 to 700 nm": 42, "700 to 1350 nm": 8.6}, "mean_interband_ε2_from_800_to_2500_nm": 20}, "structure": {"cell": {"a": 4.055, "c": 20.406}, "sites": [["Ba", "1a", 0, 0, 0], ["Ba", "2g", 0, 0, 0.2011], ["Ba", "2g", 0, 0, 0.4037], ["Au", "1d", 0.5, 0.5, 0.5], ["Zn", "2h", 0.5, 0.5, 0.1012], ["Zn", "2h", 0.5, 0.5, 0.3001]], "relaxed_in": "r²SCAN", "starting_structure": "a calculated one from the Alexandria database"}, "ground_state": {"method": "r²SCAN", "program": "dft", "energy_above_hull_meV_per_atom": 38, "magnetic_order": "none"}, "notes_on_the_results": {"notes": ["The free electrons' plasma energy is 4.27 eV (4.4 across c and 4.0 along c). The plasmon is given for light polarised across c, where the crystal conducts best. That polarisation's ε₁ first rises through zero at 3.35 eV, but with an ε₂ of 3.2 that is too damped to count as a plasmon. With such a loss a zero counts only if its width is under a fifth of its energy, and this one's width is 1.05 eV. The lowest zero that is sharp, or has little loss, is the plasmon at 8.56 eV. By axis, the lowest plasmons are: none under 8 eV (a zero at 3.35 eV is too damped) across c and 3.39 eV along c.", "Up to 8 eV, the mean ε₂ of the transitions between bands has local peaks of 12 at 2.2 eV and 7.4 at 4.2 eV. For light polarised across c, the ε₂ of the transitions between bands is already over 1 at 0.3 eV, the lowest energy that is looked at, so no onset is given. A clear window, in which it stays under 1 just above the plasmon, is looked for only where the plasmon lies under 5 eV.", "Between 0.5 and 5 eV, a small sphere of it in water absorbs with its most prominent peak at 2.94 eV, where its cross-section for each volume is 92 μm² per μm³ and ε is −3.4 + 3.0i for the polarisation that absorbs most. By 5 eV that cross-section has risen further, to 143. The sphere's plasmon needs ε₁ near −3.5 and a small ε₂."]}, "run_times": {"this_property": ["r²SCAN single point with independent-particle optics (10 atoms, 256 k-points, 128-point k-mesh for the optics, 179 bands, k·p interpolation between the k-points): 2.4 min on 4 vCPUs (AMD EPYC)."]}}